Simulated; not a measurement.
{"formula": "BiCo2O6", "space_group": "P-31m", "property": "band gap", "method": {"name": "HSE06, without phonons or spin–orbit coupling", "program": "The DFT code, with its own PAW data", "known_error": "We have no test on such magnets, and in our tests on 44 magnetic insulators of 3d metals HSE06 missed the measured gap by 0.7 eV on average."}, "notes": ["If this gap lies between the filled and the empty d levels of Co, HSE06 may overstate it, since in pyrite it sets such levels over 1 eV farther apart than GW does (Zhang and Jiang, 2021, Front. Chem. 9, 747972).", "Spin–orbit coupling, which is left out, may narrow or close this gap.", "In our tests on 266 insulators with bismuth, it took 0.45 eV off the gap in the median, and up to 1.7.", "HSE06 can hold up moments and open a false gap in a compound that is really a metal, as many with one d electron or a mixed valence are.", "HSE06 with spin–orbit coupling isn't set up here for magnets.", "The remaining notes are on the crystal's structure and ground state.", "r²SCAN+U can choose the wrong magnetic order, or give one to a crystal that really has none."], "caution": "Some of these results are doubtful; see the notes after them.", "structure": {"cell": {"a": 4.877, "c": 4.458}, "sites": [["Bi", "1a", 0, 0, 0], ["Co", "2d", "1/3", "2/3", 0.5], ["O", "6k", 0.3667, 0, 0.2695]], "relaxed_in": "r²SCAN+U (U = 2.3 eV on Co)", "starting_structure": "a calculated one from the Alexandria database"}, "values": {"band_gap_eV": 0.72, "gap_type": null, "least_direct_gap_eV": null, "band_gap_with_spin_orbit_eV": null, "sizes_of_the_largest_moments_within_atomic_spheres_μB": {"Co": 1.02}}, "ground_state": {"method": "r²SCAN+U", "program": "dft", "energy_above_hull_meV_per_atom": 99, "band_gap_eV": 0.0, "band_gap_with_spin_orbit_eV": 0.0, "magnetic_order": "ferromagnetic"}, "notes_on_the_results": {"notes": ["By itself the majority spin has a gap of 0.75 eV, and the minority spin one of 1.02.", "The band edges were sought over the whole zone, but the least direct gap wasn't.", "HSE06's state is the lowest that the DFT code found in a search among other orbitals, spin states and valences, in the ground state's cell and magnetic order.", "It lies 43 meV per atom below the state that HSE06 reaches without a search, which has no gap.", "Atoms of Co whose moments are alike in size in r²SCAN+U, at about 0.18 μB, have from 0.01 to 1.02 μB in it.", "Its electrons have less symmetry than the structure, which wasn't relaxed in that state.", "A distortion would probably widen the gap.", "The search can miss a lower state, and doesn't try orders of the charges or orbitals that need a larger cell.", "The gap is from a k-mesh of 216 points, and changes by under 1% on one of 512.", "The moments change markedly in HSE06: one on Co is 1.02 μB, against 0.18 μB in r²SCAN+U.", "The structure was relaxed as a metal's, since r²SCAN+U leaves it no gap.", "The remaining notes are on the crystal's structure and ground state.", "The Co ions lie on a symmetry axis and, by a rough count from the net moment, may have their d level partly filled. Uniform strains that split it led to no clearly lower state, but no run started from a Jahn–Teller distortion that alternates from ion to ion. So r²SCAN+U could have missed a gap that needs such a distortion, or an order of the orbitals or charges.", "The crystal comes out as a metal with its U, which suits insulators: a U favours moments, and an order of charges or orbitals that would open a gap can be missed."]}, "run_times": {"this_property": ["HSE06 single point (9 atoms, 6×6×6 k-mesh, spin-polarised): 2.7 min on 16 vCPUs (Intel Xeon).", "HSE06 search for a lower state of the electrons (9 atoms, 6×6×6 k-mesh, spin-polarised): 11 min on 16 vCPUs (Intel Xeon).", "HSE06 single point with a search for the band edges (9 atoms, 6×6×6 k-mesh, spin-polarised): 28 s on 16 vCPUs (Intel Xeon).", "HSE06 single point with a search for the band edges, on a denser k-mesh (9 atoms, 8×8×8 k-mesh, spin-polarised): 72 s on 16 vCPUs (Intel Xeon).", "Together these used 4.0 vCPU-hours."]}}